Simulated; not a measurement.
{"formula": "K6GeBr8", "space_group": "R-3", "property": "band gap", "method": {"name": "HSE06, without phonons or spin–orbit coupling, but for the values that name the coupling", "program": "dft"}, "notes": ["Coordinates of k are in the reciprocal axes of the conventional cell."], "structure": {"cell": {"a": 9.532, "c": 19.017}, "sites": [["K", "18f", 0.0166, 0.4018, 0.9211], ["Ge", "3a", 0, 0, 0], ["Br", "6c", 0, 0, 0.3418], ["Br", "18f", 0.0091, 0.2478, 0.0856]], "relaxed_in": "r²SCAN+rVV10", "starting_structure": "a calculated one from the Alexandria database"}, "values": {"band_gap_eV": 4.51, "gap_type": "indirect", "valence_top_at": "zone-boundary point k = (0, 0, 1.5)", "conduction_bottom_at": "zone-boundary point k = (0.5, 0, 0.5)", "least_direct_gap_eV": 4.59, "least_direct_gap_at": "zone-boundary point k = (0.5, 0, 0.5)", "band_gap_with_spin_orbit_eV": 4.46}, "ground_state": {"method": "r²SCAN+rVV10", "program": "dft", "energy_above_hull_meV_per_atom": 38, "band_gap_eV": 3.93, "magnetic_order": "none"}, "notes_on_the_results": {"notes": ["The gap with spin–orbit coupling is HSE06's, less the 0.05 eV that the coupling takes from the gap in r²SCAN on this structure."], "on_the_method": {"known_error": "In our tests on ten ionic halides to which it gave 4 to 6 eV, HSE06 was 1.1 to 2.6 eV narrower than the measured band gap."}}, "run_times": {"this_property": ["HSE06 single point with band energies (15 atoms, 16 k-points, bands at 2 k-points): 15 s on 16 vCPUs (AMD EPYC).", "r²SCAN single point, 2 runs (15 atoms): 12 s (3×3×3 k-mesh) and 22 s (80 k-points) on 4 vCPUs (Intel Xeon).", "r²SCAN single point with band energies, 2 runs (15 atoms, 3×3×3 k-mesh): 9 s (bands at 33 k-points) and 12 s (bands at 44 k-points) on 16 vCPUs (Intel Xeon).", "r²SCAN+SOC single point with band energies (15 atoms, 3×3×3 k-mesh, with a search for the band edges over many further k-points): 24 s on 16 vCPUs (Intel Xeon).", "Together these used 18 vCPU-minutes.", "Of these, the runs added for a study of the band edges with spin–orbit coupling (methods run: r²SCAN, r²SCAN+SOC) used 14 vCPU-minutes.", "A calculation may also rest on runs that weren't added for it."]}}